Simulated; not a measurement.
{"title": "Electromigration barriers: the Li vacancy on Al3Li(100)", "crystal": {"formula": "Al3Li", "structure": "L12", "space group": "Pm-3m (221)", "r²SCAN conventional cell's edges in Å, and its angles": [4.001, 4.001, 4.001, 90.0, 90.0, 90.0]}, "face": "A bare cut whose top atoms have shifted to the lowest form that was found within its own cell, 0.05 J/m² under the relaxed ideal cut in r²SCAN. The learned potentials PET-MAD and PET-OMat proposed such forms, and DFT relaxed their lowest few. Such a form can have a whole layer shifted, or two atoms exchanged. There was no search for a wider reconstruction or for segregation. It has Li outermost. The face was chosen before that search, among relaxed ideal cuts. Of this plane's 2 cuts this was the lowest in r²SCAN, at the exact composition. Those cuts are all between whole layers. A face with only part of its top layer wasn't among them, and can be lower.", "method": "Plane-wave PAW DFT, in a periodic slab of 80 atoms, 8.4 Å thick, with its lowest layers held, about 15 Å of vacuum and a dipole correction, at the perfect crystal's lattice at 0 K, with no spin–orbit coupling or zero-point energy. The learned potential PET-MAD proposed the starting structures, and gives none of the values. Structures and vibrations are r²SCAN's, without spin, with 0.25 eV of Gaussian smearing and k-points about 0.20 Å⁻¹ apart. Energies are single points on an interpolated mesh that is twice as fine, extrapolated from 0.15 eV of smearing to none, each with a search for lower electronic and magnetic states at 0.28 Å⁻¹. PBEsol and RPBE take those structures, scaled to their own volumes of the crystal. The smooth cutoff's middle is 360 eV in r²SCAN and 360 eV in the others. The vibrations of form 2 and the saddle of hop 1 were run separately, in 3 minutes on an H100, and aren't among its listed runs.", "lab_check": "This method missed its lab check. The main method differed from 11 measured barriers of a metal's own adatom, on faces of Al, Cu, Ir, Rh and W, by 22% on average (9 too high), and gave no value for 1 more. Our limit for passing is 20%. Vacancies, formation energies and compounds' faces are unchecked.", "our_tests": "In r²SCAN, on pure metals, larger slabs moved 47 defects' easiest barriers on average by 5% of their mean size (0.29 eV at most, and 8 by over 10%), their formation energies by 10% (0.22 eV, and 22), and 39 activation energies by 4% (0.28 eV, and 7). Denser k-points moved barriers and activation energies by under 1% on average, and δD's prefactor by up to twofold. Compounds' faces weren't tested so. A search can miss a lower form or route. ", "about": "As this defect travels it carries 1 Li atom the other way. A migration barrier is the highest saddle of the lowest route found on which the defect advances without end, over the lowest form that has the same atoms, which needn't lie on that route. How much it carries depends on its number too, so the activation energy adds its formation energy, with atoms taken from or given to the bulk. That is an effective energy at 300 °C, with the chemical potentials that the bulk's single defects set at the exact composition. δD is its number per area in equilibrium, with its vibrations' entropy, times its diffusion coefficient and an atom's volume, on a terrace with no steps or thermal expansion. Neither δD nor the activation energy is given where it forms for under 0.15 eV in this slab, since a face with so cheap a defect wouldn't stay in this form. Rates are from classical harmonic transition-state theory, with the forms in equilibrium with each other, and are poor for barriers under about 0.15 eV. All methods use r²SCAN's vibrations of all the free atoms, in which any mode under 0.7 THz counts as that, but for a saddle's unstable one. Diffusion is that of a walk on the listed hops. A hop with no prefactor of its own takes that of r²SCAN's limiting one, and a form with no vibrations of its own takes the entropy of r²SCAN's lowest. The walk's count of parallel paths can be threefold off. The temperatures stand for a working chip, an accelerated test and the hottest step in making its wiring, at zero pressure. The current's force isn't calculated here. Lengths are in Å, volumes in Å³, charges in e and moments in μB. Bader charges are rough, and are left out where the program found their basins unstable. In r²SCAN the Li vacancy on (100) rests at 0 K as Al vacancy and Al on Li's site, which is 0.45 eV lower, and its barrier counts from there.", "search": {"about": "The potential tried hops of near atoms of either element into an empty site, and of two in a chain where one alone fell back. The defect had to stay within about 5 Å across, with at most three further misplaced atoms or empty sites, and no deeper than 1.6 Å. It sought no saddle over 7 eV. r²SCAN screened the likely hops by single points, and refined the lowest routes by climbing-image elastic bands.", "on the potential": {"forms": 3, "elastic bands": 7}, "in r²SCAN": {"single points": 6, "relaxations": 3, "elastic bands": 2}}, "supercell": [[8.0019, -8.0019, 0.0], [8.0019, 8.0019, 0.0], [0.0, 0.0, 23.0]], "top layers of the clean face, in r²SCAN": {"Li": {"mean Bader charge": 0.87}, "Al": {"mean Bader charge": -0.58}}, "forms, with energies over each method's lowest": [{"form": 1, "energy, eV": {"r²SCAN": 0.0, "PBEsol": 0.0, "RPBE": 0.0}, "in r²SCAN": {"parts": [{"part": "Al vacancy", "site's depth under the top": 0.5, "neighbours": {"Al": "2 at 2.68, 2 at 2.69, 1 at 2.88", "Li": "2 at 2.86, 1 at 2.92"}, "neighbours in the perfect cell": {"Al": "4 at 2.71", "Li": "4 at 2.87"}, "neighbours' mean Bader charges": {"Al": -0.24, "Li": 0.87}}, {"part": "Al on Li's site", "site's depth under the top": 0.0, "neighbours": {"Al": "3 at 2.71, 4 at 2.84"}, "Bader charge": -0.01}], "the parts' distances from each other, from an antisite's lattice site": [2.87], "structure": {"elements, in order": "Li8Al24Li15Al32", "positions": [[0.0, 0.0, 6.5], [4.001, -4.001, 6.5], [4.001, 0.0, 6.5], [4.001, 4.001, 6.5], [8.0019, -4.001, 6.5], [8.0019, 0.0, 6.5], [8.0019, 4.001, 6.5], [12.0029, 0.0, 6.5], [2.0005, 2.0005, 6.5], [2.0005, 0.0, 8.5005], [8.0019, -6.0015, 8.5005], [6.0015, -2.0005, 6.5], [6.0015, -4.001, 8.5005], [4.001, -2.0005, 8.5005], [6.0015, 2.0005, 6.5], [6.0015, 0.0, 8.5005], [4.001, 2.0005, 8.5005], [6.0015, 6.0015, 6.5], [6.0015, 4.001, 8.5005], [12.0029, -2.0005, 8.5005], [10.0024, -2.0005, 6.5], [10.0024, -4.001, 8.5005], [8.0019, -2.0005, 8.5005], [10.0024, 2.0005, 6.5], [10.0024, 0.0, 8.5005], [8.0019, 2.0005, 8.5005], [2.0005, -2.0005, 6.5], [10.0024, 4.001, 8.5005], [8.0019, 6.0015, 8.5005], [6.0015, -6.0015, 6.5], [14.0034, 0.0, 8.5005], [12.0029, 2.0005, 8.5005], [0.0097, 0.005, 10.5181], [4.0014, -4.0038, 10.5311], [10.0515, 1.9506, 14.7907], [3.9956, 0.0053, 10.5257], [2.0148, -2.0091, 14.8], [3.996, 3.9911, 10.5177], [2.0051, 1.9961, 14.872], [8.0054, -4.0045, 10.5276], [5.9949, -5.9639, 14.8536], [8.0047, -0.0008, 10.531], [6.005, -2.0051, 14.8609], [8.0103, 3.9923, 10.5282], [6.0115, 1.9886, 14.8006], [11.9982, 0.0049, 10.5095], [9.9657, -1.9942, 14.8534], [1.9999, 2.0013, 10.5845], [1.9696, -0.0099, 12.6129], [8.0011, -6.0354, 12.6311], [4.0072, -0.0055, 14.4064], [6.0016, -2.0004, 10.5603], [5.9972, -4.0083, 12.6016], [4.002, -1.9993, 12.5703], [8.0067, -4.0058, 14.4164], [5.9975, 1.9936, 10.5525], [6.0004, -0.0012, 12.57], [4.0111, 2.0315, 12.6132], [8.0006, 0.0268, 14.4078], [6.0039, 5.9986, 10.5376], [6.0567, 3.9973, 12.5744], [11.9891, -2.0088, 12.5104], [5.9682, 6.0354, 14.5469], [9.9928, -2.0099, 10.5586], [10.0372, -4.0, 12.6311], [8.0096, -1.9964, 12.6026], [4.0908, 4.0726, 14.4733], [10.0068, 1.9955, 10.5672], [10.0221, -0.0193, 12.5832], [8.0105, 2.0463, 12.6038], [12.0557, -0.0524, 14.4277], [2.007, -1.9964, 10.5527], [9.9562, 3.992, 12.6029], [8.0047, 5.9458, 12.5747], [3.9734, -4.0001, 14.4068], [6.0111, -5.9916, 10.5584], [14.0123, 0.0147, 12.511], [12.022, 1.9814, 12.583], [-0.071, -0.0884, 14.473]]}}}, {"form": 2, "energy, eV": {"r²SCAN": 0.1, "PBEsol": 0.08, "RPBE": 0.07}, "in r²SCAN": {"parts": [{"part": "Al vacancy", "site's depth under the top": 0.5}, {"part": "Li on Al's site", "site's depth under the top": 0.5}, {"part": "Al on Li's site", "site's depth under the top": 0.0}, {"part": "Al on Li's site", "site's depth under the top": 0.0}], "the parts' distances from each other, from an antisite's lattice site": [4.0, 2.87, 2.87, 2.87, 2.87, 4.0], "its vibrations' entropy over form 1's, in k": -0.3, "its share of these defects at 300 °C": 0.08}}, {"form": 3, "energy, eV": {"r²SCAN": 0.45, "PBEsol": 0.44, "RPBE": 0.39}, "in r²SCAN": {"parts": [{"part": "Li vacancy", "site's depth under the top": 0.0}]}}], "hops, with energies likewise": [{"hop": 1, "from form": 1, "to form": 3, "moves": ["Al goes 2.78 Å, from Li's site to Al's site"], "saddle, eV": {"r²SCAN": 0.56, "PBEsol": 0.48, "RPBE": 0.48}, "r²SCAN Vineyard prefactor from form 1, THz": 620.0}, {"hop": 2, "from form": 1, "to form": 2, "moves": ["Al goes 2.87 Å, from Al's site to Li's site", "Li goes 2.74 Å, from Li's site to Al's site"], "saddle, eV": {"r²SCAN": 0.61, "PBEsol": 0.5, "RPBE": 0.51}, "r²SCAN Vineyard prefactor from form 1, THz": 62.0}], "directions": {"in any direction": {"the hops in one period of r²SCAN's route, each in some orientation and sense": [2, 2, 1, 1], "limiting hop": {"r²SCAN": 2, "PBEsol": 2, "RPBE": 2}, "migration barrier, eV": {"r²SCAN": 0.61, "PBEsol": 0.5, "RPBE": 0.51, "spread": "0.11 eV, or 20% of their mean size"}, "each method's limiting saddle over the plain Li vacancy on (100), eV": {"r²SCAN": 0.16, "PBEsol": 0.06, "RPBE": 0.11}, "activation energy, with its formation, eV": {"r²SCAN": 0.89, "PBEsol": 0.78, "RPBE": 0.72, "spread": "0.17 eV, or 21% of their mean size"}, "rates": {"r²SCAN unstable mode, i THz": 2.6, "r²SCAN Vineyard prefactor from form 1, in the fixed cell, THz": 62.0, "log10 of the passages over one such saddle each way, per second, over the number of defects in the lowest form": {"100 °C": {"r²SCAN": 5.6, "PBEsol": 7.1, "RPBE": 7.0, "spread": 1.5}, "300 °C": {"r²SCAN": 8.5, "PBEsol": 9.4, "RPBE": 9.3, "spread": 0.9}, "400 °C": {"r²SCAN": 9.3, "PBEsol": 10.1, "RPBE": 10.0, "spread": 0.8}}}, "log10 of the defect's own diffusion coefficient at 300 °C, in cm²/s": {"r²SCAN": -7.0, "PBEsol": -6.1, "RPBE": -6.1}, "log10 of δD, in cm³/s": {"100 °C": {"r²SCAN": -21.3, "PBEsol": -19.7, "RPBE": -19.0, "spread": 2.3}, "300 °C": {"r²SCAN": -17.1, "PBEsol": -16.1, "RPBE": -15.6, "spread": 1.5}, "400 °C": {"r²SCAN": -15.9, "PBEsol": -15.1, "RPBE": -14.7, "spread": 1.2}}, "limiting saddle, in r²SCAN": {"moving atoms": [{"element": "Al", "off the straight line": 0.25, "neighbours": {"Al": "2 at 2.70, 1 at 2.81, 1 at 3.02", "Li": "1 at 2.90, 1 at 3.23"}, "Bader charge": -0.21}, {"element": "Li", "off the straight line": 0.07, "neighbours": {"Al": "1 at 2.79, 1 at 2.80, 1 at 2.88, 1 at 2.90, 2 at 2.95", "Li": "1 at 3.10, 1 at 3.39"}, "Bader charge": 0.86}], "structure": {"elements, in order": "Li8Al24Li15Al32", "positions": [[0.0, 0.0, 6.5], [4.001, -4.001, 6.5], [4.001, 0.0, 6.5], [4.001, 4.001, 6.5], [8.0019, -4.001, 6.5], [8.0019, 0.0, 6.5], [8.0019, 4.001, 6.5], [12.0029, 0.0, 6.5], [2.0005, 2.0005, 6.5], [2.0005, 0.0, 8.5005], [8.0019, -6.0015, 8.5005], [6.0015, -2.0005, 6.5], [6.0015, -4.001, 8.5005], [4.001, -2.0005, 8.5005], [6.0015, 2.0005, 6.5], [6.0015, 0.0, 8.5005], [4.001, 2.0005, 8.5005], [6.0015, 6.0015, 6.5], [6.0015, 4.001, 8.5005], [12.0029, -2.0005, 8.5005], [10.0024, -2.0005, 6.5], [10.0024, -4.001, 8.5005], [8.0019, -2.0005, 8.5005], [10.0024, 2.0005, 6.5], [10.0024, 0.0, 8.5005], [8.0019, 2.0005, 8.5005], [2.0005, -2.0005, 6.5], [10.0024, 4.001, 8.5005], [8.0019, 6.0015, 8.5005], [6.0015, -6.0015, 6.5], [14.0034, 0.0, 8.5005], [12.0029, 2.0005, 8.5005], [-0.009, 0.0258, 10.4799], [4.0136, -4.0281, 10.5146], [10.1824, 1.8414, 14.7978], [4.016, 0.0128, 10.5138], [0.1506, -3.8178, 14.6877], [4.0067, 3.9782, 10.5344], [2.034, 2.0067, 14.8609], [8.0042, -4.0045, 10.5496], [5.927, -5.922, 14.8456], [8.0023, -0.0036, 10.5492], [6.0198, -2.0136, 14.8587], [7.9958, 3.962, 10.5134], [5.7988, 1.7559, 14.8712], [12.0034, 0.0042, 10.5248], [9.9746, -2.0171, 14.8593], [2.012, 2.0262, 10.5731], [1.9465, 0.0115, 12.4569], [8.005, -6.0601, 12.635], [3.7317, -0.2529, 14.4802], [6.0138, -2.0081, 10.5761], [5.9645, -4.0013, 12.6233], [3.9777, -2.0154, 12.491], [8.0067, -4.0395, 14.4124], [6.0011, 1.9783, 10.5936], [5.9531, -0.0335, 12.6391], [4.0002, 1.9775, 12.6797], [8.0084, 0.0255, 14.4398], [5.9973, 5.9893, 10.5258], [6.0821, 3.9834, 12.601], [12.0289, -2.0291, 12.5187], [6.153, 6.1226, 14.547], [9.9983, -2.0128, 10.5735], [10.0564, -4.0039, 12.6355], [8.0085, -2.0087, 12.6189], [4.1724, 4.1108, 14.506], [10.0109, 1.977, 10.5878], [10.0409, -0.0352, 12.6212], [8.008, 2.0408, 12.658], [12.133, -0.114, 14.4406], [2.0075, -2.0171, 10.492], [9.9533, 3.9796, 12.5511], [8.011, 5.9917, 12.4469], [3.8271, -3.8481, 14.4494], [6.0, -5.9808, 10.5538], [14.0809, 0.0149, 12.5298], [12.0336, 1.9834, 12.6175], [1.0507, -1.0654, 14.7537]]}}}}, "for reference, copper's vacancy on (111), calculated alike": {"migration barrier, eV": {"r²SCAN": 0.74, "PBEsol": 0.75, "RPBE": 0.63}, "activation energy, with its formation, eV": {"r²SCAN": 1.61, "PBEsol": 1.68, "RPBE": 1.35}}, "doubts": ["Some of these results are doubtful; see the notes after them."], "notes_on_the_results": {"doubts": ["In r²SCAN the Al vacancy on (100) forms for under 0.15 eV, so in equilibrium this face wouldn't stay in this form."]}, "run_times": ["r²SCAN relaxation of the crystal, and its stresses in each functional, in the DFT code (4 atoms): 23 s on 16 vCPUs (AMD EPYC).", "r²SCAN relaxation of the clean face in the DFT code (10 atoms): 5 s on 16 vCPUs (Intel Xeon 6975P-C).", "r²SCAN relaxation, 4 runs (79 to 80 atoms): 8 to 11 s each on one H100.", "r²SCAN single point, with a search for lower electronic states, in the DFT code (80 atoms): 13 s on one H100.", "PBEsol single point, with a search for lower electronic states, in the DFT code (80 atoms): 16 s on one H100.", "RPBE single point, with a search for lower electronic states, in the DFT code (80 atoms): 12 s on one H100.", "r²SCAN vibrations in the DFT code (80 atoms): 14 s on one H100.", "search for forms and paths on a learned potential, 2 runs (79 atoms): 164 to 202 s each on 16 vCPUs (AMD EPYC, Intel Xeon).", "r²SCAN single points on proposed structures in the DFT code (79 atoms): 96 s on 16 vCPUs (Intel Xeon).", "r²SCAN climbing-image elastic band in the DFT code, 2 runs (79 atoms): 257 to 969 s each on 16 vCPUs (AMD EPYC, Intel Xeon).", "r²SCAN single point, with a search for lower electronic states, in the DFT code, 5 runs (79 atoms): 99 to 278 s each on 16 vCPUs (Intel Xeon).", "PBEsol single point, with a search for lower electronic states, in the DFT code, 5 runs (79 atoms): 36 to 173 s each on 16 vCPUs (AMD EPYC, Intel Xeon).", "RPBE single point, with a search for lower electronic states, in the DFT code, 5 runs (79 atoms): 65 to 123 s each on 16 vCPUs (AMD EPYC, Intel Xeon).", "r²SCAN vibrations, for some of the atoms, in the DFT code, 2 runs (79 atoms): 55 to 70 s each on one H100.", "r²SCAN vibrations, for some of the atoms, in the DFT code, 3 runs (79 atoms): 1,182 to 1,726 s each on 16 vCPUs (AMD EPYC, Intel Xeon).", "r²SCAN single points on proposed structures in the DFT code (79 atoms): 9 s on one H100."]}